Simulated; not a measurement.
{"formula": "Ba3Ti2TaO9", "space_group": "P-3m1", "property": "lattice thermal conductivity", "of": {"temperature_K": 300}, "method": {"name": "harmonic phonons by finite displacements in r²SCAN+U", "program": "Our DFT code for the forces and phonopy 4.13 for the interpolation, with our own scripts for the force constants and sums", "known_error": "In our tests of r²SCAN, 11 of 136 crystals with a measured structure had an imaginary mode, and in 7 crystals whose lowest mode was at 20i to 73i cm⁻¹, VASP's lay within 9 cm⁻¹ of it."}, "notes": ["The electrons are smeared by 0.15 eV, which weakens any anomaly that comes from the Fermi surface.", "The k-points can move a metal's low modes far: in our tests a denser mesh raised one by half in one metal, and made a large imaginary one real in another.", "The spectrum is that of this magnetic state, and weak moments that the real metal lacks could hide an instability.", "The values leave out spin–orbit coupling.", "The remaining notes are on the crystal's structure and ground state.", "r²SCAN+U can choose the wrong magnetic order, or give one to a crystal that really has none.", "A U can give moments to a compound with one d electron that really has none, as it does the metal SrVO₃, and VO₂, whose ions really pair."], "caution": "Some of these results are doubtful; see the notes after them.", "values": {"conductivity_W_per_m_K": null}, "structure": {"cell": {"a": 5.721, "c": 6.99}, "sites": [["Ba", "1a", 0, 0, 0], ["Ba", "2d", "1/3", "2/3", 0.3312], ["Ti", "2d", "1/3", "2/3", 0.8432], ["Ta", "1b", 0, 0, 0.5], ["O", "3e", 0.5, 0, 0], ["O", "6i", 0.1653, 0.8347, 0.6656]], "relaxed_in": "r²SCAN+U (U = 1.4 eV on Ti)", "starting_structure": "a guess, made by putting other elements into another crystal's structure, and relaxing or resizing it with learned potentials"}, "ground_state": {"method": "r²SCAN+U", "program": "our DFT code", "energy_above_hull_meV_per_atom": 3, "magnetic_order": "ferromagnetic", "kind_of_order_is_decided_in_this_method": false}, "notes_on_the_results": {"notes": ["Those differ slightly, which adds to the error of any difference between the runs, and can by itself fail a check.", "No conductivity was calculated, since the Boltzmann equation needs every phonon to be real.", "The imaginary modes weren't calculated again with more k-points, although too few can make one where the bands are steep.", "There are imaginary modes at 4 of the 4 wavevectors that were calculated. The lowest calculated mode is 974i cm⁻¹ at L. It has 91% of its kinetic energy on O. O moves furthest. So the crystal, as calculated, would distort at 0 K. But the noise in the force constants is put at 7.13 eV/Å², far above the usual. With a Hubbard U that can mean that the slightest shifts rearrange the electrons, so that the forces aren't proportional to them. The size of that frequency then means little.", "With a Hubbard U, so large an imaginary mode, beside unusually noisy force constants, probably means that the electrons' calculated state is itself unstable, or nearly so, to an order of charges or orbitals that its cell or symmetry leaves out. It then doesn't show that the real crystal distorts. So none of its frequencies counts as a value.", "r²SCAN can invent an imaginary mode in a magnetic metal: in our test it gave a stable ferromagnet (hcp Co) a large one, in two programs. But 11% of the modes in its spectrum are imaginary, against 1% in that test.", "The remaining notes are on the crystal's structure and ground state.", "The magnetic order is undecided, since the lowest states are too close to rank with confidence.", "The Ti ions lie on a symmetry axis and, by a rough count from the net moment, may have their d level partly filled, and no run started from a Jahn–Teller distortion that alternates from ion to ion. So r²SCAN+U could have missed a gap that needs such a distortion, or an order of the orbitals or charges.", "The ground state's Fermi level lies about 0.8 eV above a gap of about 2.2 eV, with 1 electron between them for every 15 atoms.", "The crystal comes out as a metal with its U, which suits insulators: a U favours moments, and an order of charges or orbitals that would open a gap can be missed."]}, "run_times": {"this_property": ["Our DFT code, r²SCAN+U single point, 55 runs (spin-polarised): from 15 s (15 atoms, 288 k-points) to 15 min (30 atoms, 144 k-points) on 16 vCPUs (AMD EPYC), summing to 3.7 h.", "Our DFT code, r²SCAN+U single point, with its SCF unconverged, 2 runs (30 atoms, 144 k-points, spin-polarised): 14 to 31 min each on 16 vCPUs (AMD EPYC).", "Our DFT code, r²SCAN+U single point, 2 runs (30 atoms, 144 k-points, spin-polarised): 13 to 29 min each on 32 vCPUs (AMD EPYC).", "phonopy, phonon spectrum and thermal properties from given force constants (15 atoms): 2 s on 4 vCPUs (AMD EPYC).", "phonopy, phonon density of states from given force constants (15 atoms): 2 s on 4 vCPUs (AMD EPYC).", "Together these used 94 vCPU-hours."]}}